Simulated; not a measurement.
{"formula": "In2V3Cl8", "space_group": "C2/m", "property": "refractive index and optical absorption", "method": {"name": "r²SCAN+U+rVV10 by independent particles, moved to HSE06's gap, without excitons, local fields, phonons or spin–orbit coupling", "program": "dft", "known_error": "We have no test on magnets, and in our tests on 54 other crystals with direct gaps over 1.2 eV, it missed the refractive index measured below the gap by 3% on average."}, "notes": ["In a magnet one shift for all transitions is crude, and those within an ion's own shell, which colour many such crystals, are missing. Local fields would lower the index and the absorption most for light polarised perpendicular to its layers. In our tests on four layered semiconductors, that index less the one within the layers was 0.2 to 0.6 too high, so a large birefringence may be half the real one, and a small one many times too small or of the wrong sign.", "Spin–orbit coupling, which is left out, may change the gap and this spectrum.", "The onsets share the error of HSE06's gap. In our tests on 44 magnetic insulators of 3d metals, HSE06 missed the measured gap, mostly an edge of absorption, by 0.7 eV on average, and was usually too wide.", "The remaining notes are on the crystal's structure and ground state.", "In our tests on five chlorides and bromides, the gap in r²SCAN with a U was up to 1.5 eV too narrow.", "r²SCAN+U+rVV10 can choose the wrong magnetic order, or give one to a crystal that really has none."], "structure": {"cell": {"a": 15.637, "b": 7.291, "c": 6.302, "beta": 106.33}, "sites": [["In", "4i", 0.2791, 0, 0.8456], ["V", "2a", 0, 0, 0], ["V", "4h", 0, 0.2546, 0.5], ["Cl", "4i", 0.092, 0, 0.3973], ["Cl", "4i", 0.4007, 0, 0.5665], ["Cl", "8j", 0.0918, 0.2393, 0.8917]], "relaxed_in": "r²SCAN+U+rVV10 (U = 1 eV on V)", "starting_structure": "a calculated one from the Alexandria database"}, "values": {"refractive_index_at_long_wavelengths": 1.92, "electronic_permittivity": 3.69, "refractive_index_at_589_nm": 1.98, "refractive_index_at_589_nm_by_polarisation": {"at 7° from c": 1.97, "along b": 1.97, "nearly perpendicular to the bc plane": 2.0}, "birefringence_at_long_wavelengths": 0.028, "birefringence_at_589_nm": 0.029, "abbe_number": 20, "onset_of_direct_absorption_at_1_per_μm_eV": 3.46, "onset_above_band_gap_eV": 0.21, "onset_of_direct_absorption_at_10_per_μm_eV": 4.67, "direct_absorption_at_589_nm_per_μm": 0, "efficiency_of_an_ideal_solar_cell_0.5_μm_thick_by_direct_absorption_percent": 1.5}, "ground_state": {"method": "r²SCAN+U+rVV10", "program": "dft", "energy_above_hull_meV_per_atom": 44, "magnetic_order": "antiferromagnetic"}, "notes_on_the_results": {"notes": ["Every transition is moved up by 0.84 eV, which makes the least direct gap 3.28 eV, as in HSE06. The band gap in HSE06 is 3.25 eV, and without phonons nothing is absorbed between the two.", "The transition across r²SCAN+U+rVV10's least direct gap is forbidden or nearly so: its Kane energy 2|p|²/m is under 0.01 eV. The first transition at that point whose mean Kane energy is 1 eV or more lies 1.75 eV higher.", "Some polarisation reaches 1 per μm at 3.43 eV, and at 3.54 eV all of them do, a spread of 0.11 eV. The first polarisation lies at 16° from c and the last perpendicular to the bc plane, 78° apart.", "Up to 10 eV, the mean ε₂, smoothed by 0.1 eV, has peaks of 0.71 at 3.8 eV, 3.3 at 6.4 eV and 4.6 at 7.8 eV."]}, "run_times": {"this_property": ["HSE06 single point with band energies (26 atoms, 18 k-points, bands at 8 k-points, spin-polarised): 2.1 min on 32 vCPUs (Intel Xeon).", "r²SCAN+U+rVV10 single point with independent-particle optics (26 atoms, 64 k-points, 275 bands, k·p interpolation between the k-points, spin-polarised): 5.1 min on 16 vCPUs (Intel Xeon).", "r²SCAN+U+rVV10 single point with independent-particle optics (26 atoms, 64 k-points, 1 k-point for the optics, 76 empty bands, spin-polarised): 2.0 min on 16 vCPUs (Intel Xeon).", "Together these used 3.0 vCPU-hours."]}}